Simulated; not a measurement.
{"formula": "NiPt3Si4", "space_group": "P2_1/m", "property": "core-level shift in X-ray photoemission", "of": {"line": "Ni 2p", "reference": "NiAl, in space group 221"}, "method": {"name": "r²SCAN without spin–orbit coupling, with a core electron lifted to the Fermi level on one atom in a supercell of 64 atoms, and the valence electrons relaxed (ΔSCF). Our own script subtracts the reference crystal's result", "program": "VASP 6.6.1", "known_error": "In our tests on 43 lines of metals it missed the measured shifts by 0.3 eV on average, and Pd's and Pt's in intermetallics were about 0.6 too high."}, "notes": ["A positive shift is a higher binding energy than the reference's. The initial-state part is from the level's depth in the ground state, and the screening part is positive where the hole is screened less well than in the reference. Satellites, vibrations and surfaces are left out.", "The level's depth is from the crystal's own cell, and the screening part from two runs of the supercell with the same settings, with the hole and without. There the hole's atom is a species of its own, and the others may have softer PAW files.", "The reference was calculated at its measured structure."], "structure": {"cell": {"a": 5.475, "b": 3.542, "c": 11.809, "beta": 90.08}, "sites": [["Ni", "2e", 0.002, 0.25, 0.3491], ["Pt", "2e", 0.5013, 0.25, 0.9006], ["Pt", "2e", 0.503, 0.25, 0.4035], ["Pt", "2e", 0.9995, 0.25, 0.841], ["Si", "2e", 0.306, 0.25, 0.7001], ["Si", "2e", 0.3152, 0.25, 0.217], ["Si", "2e", 0.82, 0.25, 0.0419], ["Si", "2e", 0.8422, 0.25, 0.5395]], "relaxed_in": "r²SCAN", "starting_structure": "an ordered model of a disordered alloy, made by putting other elements into a structure from the Materials Project or the Crystallography Open Database and relaxing it with the learned potential PET-OMat"}, "values": {"binding_energy_from_the_fermi_level_eV": 853.29, "binding_energy_shift_eV": 0.49, "initial_state_part_eV": 0.6, "screening_part_eV": -0.11, "counted_from": "the Fermi level", "reference_counted_from": "the Fermi level"}, "ground_state": {"method": "r²SCAN", "program": "our DFT code", "energy_above_hull_meV_per_atom": 5, "magnetic_order": "none"}, "run_times": {"this_property": ["VASP, r²SCAN ground state with its core levels, 2 runs: 33 s (2 atoms, 8,788 k-points) and 8.2 min (16 atoms, 360 k-points) on 16 vCPUs.", "VASP, r²SCAN ΔSCF core-level binding energy from a ground state and a core-hole run, 2 runs: 3.7 min (32 atoms, 4×4×4 k-mesh) and 21 min (64 atoms, 30 k-points) on 16 vCPUs (AMD EPYC).", "Together these used 8.8 vCPU-hours.", "Its runs, timed or not, include those on its reference."]}}